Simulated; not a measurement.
{"formula": "NpGa4", "space_group": "Imma", "property": "electric field gradients and quadrupole couplings", "method": {"name": "r²SCAN", "program": "dft", "known_error": "In our tests on 74 crystals, none a known magnet or with a U, 83 quadrupole couplings lay typically 10% from the measured ones, but small ones can be far off, and in four salts with nearly degenerate d orbitals Fe's Mössbauer splittings were mostly 1.6 to 3 times too large."}, "notes": ["The gradients are for atoms at rest. Vzz is the tensor's principal value of largest size. A coupling is the size of eQVzz/h, for the isotope's tabulated quadrupole moment Q (Stone, IAEA, INDC(NDS)-0833, 2021). A site's number counts its element's sites in the structure's order.", "Spin–orbit coupling is left out, which can move the gradients at and beside Np. In our tests it moved some heavy elements' by next to nothing, and Bi's in Bi₂Se₃ by over half.", "The remaining notes are on the crystal's structure and ground state.", "A partly filled 5f shell has several states in r²SCAN, and a calculation can end in one that is up to 0.1 eV per atom above the lowest, with another gap and another ranking of the magnetic orders. In our tests, r²SCAN's volumes for metals with moments on uranium, plutonium or americium ran from 6% too small to 15% too large.", "The ground state's moments on neptunium are the spins alone, without the orbital moments that spin–orbit coupling brings. The real moments on neptunium, and their order, may be quite different, and in many such metals they vanish.", "DFT can miss strong correlation in the 5f bands of neptunium, so the real states at the Fermi level may be quite different.", "r²SCAN can give a metal moments that are too large, or that the real one lacks, and can choose the wrong order."], "caution": "Some of these results are doubtful; see the notes after them.", "values": {"sites": {"Np": {"Vzz_1e21_V_per_m2": null}, "Ga1": {"Vzz_1e21_V_per_m2": 7.68, "asymmetry": 0.66, "isotope": "69Ga", "quadrupole_coupling_size_MHz": 31.7, "highest_NQR_line_MHz": 17.0}, "Ga2": {"Vzz_1e21_V_per_m2": -4.07, "asymmetry": 0.83, "Vzz_axis": "along b (towards a neighbouring Np)", "isotope": "69Ga", "quadrupole_coupling_size_MHz": 16.8, "highest_NQR_line_MHz": 9.32}, "Ga3": {"Vzz_1e21_V_per_m2": 1.62, "asymmetry": 0.89, "isotope": "69Ga", "quadrupole_coupling_size_MHz": 6.71, "highest_NQR_line_MHz": 3.77}}}, "structure": {"cell": {"a": 4.346, "b": 6.338, "c": 13.749}, "sites": [["Np", "4e", 0, 0.25, 0.3877], ["Ga", "4a", 0, 0, 0], ["Ga", "4e", 0, 0.25, 0.6084], ["Ga", "8h", 0, 0.0382, 0.8021]], "relaxed_in": "r²SCAN", "starting_structure": "a calculated one from the Materials Project"}, "ground_state": {"method": "r²SCAN", "program": "dft", "energy_above_hull_meV_per_atom": 6, "magnetic_order": "antiferromagnetic"}, "notes_on_the_results": {"notes": ["In 10²¹ V/m², Vzz comes out as +4.83 (asymmetry 0.20) at Np. That isn't given as a value, since the f shell may be partly filled, and this calculation can't be relied on for which of its orbitals are filled.", "By Löwdin's projections, Ga1's p orbital along the axis of Vzz holds 0.53 electrons, and the two across it 0.68 each on average; Ga2's p orbital along the axis of Vzz holds 0.66 electrons, and the two across it 0.60 each on average; Ga3's p orbital along the axis of Vzz holds 0.65 electrons, and the two across it 0.69 each on average. These counts move charge from anions to cations, so they compare only between sites with like neighbours, and to about 0.03 electron. In our tests an imbalance of under 0.2 electron followed the gradient poorly.", "The gradients are those of the magnetic state, whose order, uneven filling of the orbitals or slight distortion can give a site a gradient or an asymmetry that the structure's symmetry forbids. Where it makes a site's atoms differ, the largest is given. Vzz runs from ±1.54 to 1.62 at Ga3. An NQR line leaves out the hyperfine field of that order, which would split it.", "Where the asymmetry is near 1, Vzz's sign and axis say little.", "The remaining notes are on the crystal's structure and ground state.", "In its magnetic order, a distortion shifts atoms by up to 0.01 Å, which is averaged out in the structure that is given."]}, "run_times": {"this_property": ["r²SCAN single point with electric field gradients, 2 runs (20 atoms, spin-polarised): 4.7 min (294 k-points) and 13 min (576 k-points) on 16 vCPUs (AMD EPYC).", "r²SCAN single point (20 atoms, 294 k-points, spin-polarised): 6.6 min on 16 vCPUs (AMD EPYC).", "Together these used 6.5 vCPU-hours."]}}